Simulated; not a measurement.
{"formula": "Mg2ZnO3", "space_group": "Cmc2_1", "property": "point defect", "of": {"defect": "Zn vacancy"}, "method": {"name": "r²SCAN supercell at one k-point, searched from several starting structures in PBEsol, corrected for its size, and set against HSE06's band edges", "program": "VASP 6.6.1, with our DFT code for the band edges and the permittivity, and pydefect 0.10.1 for the correction", "known_error": "This sort of defect wasn't checked systematically, but donors' levels deeper than 0.1 eV were 0.4 eV from measured ones on average, and anion vacancies' 0.6 eV, and localised holes were up to 0.8 eV too deep; formation energies were 0.5 eV off for Schottky and Frenkel pairs, nearly all in halides, and a like calculation of neutral oxygen vacancies was 0.8 eV off."}, "notes": ["Charges from +2 to −2 were calculated, in a supercell of 72 atoms whose images lie 9.8 Å apart. There, at one mean-value k-point, away from Γ, VASP relaxed 40 defect structures with PBEsol, and then, with r²SCAN, the best at each charge that the defect held. A relaxation stops, often at its first step in the second functional, once it is predicted to gain under 4 meV more in the first or 8 meV in the second, and that gain is counted. One that runs out of steps may have up to 50 meV left. The size correction (after Kumagai and Oba) uses a static permittivity of 6.1 to 7.3 by axis.", "At a charge of 0 or above, the vacancy's holes can bond the anions around it in many ways. So further starting structures brought those anions together, or moved one towards the empty site. The most promising new structures, if any, were also relaxed in r²SCAN, and count where it finds them clearly lower. A still lower one isn't ruled out.", "Each charge's spin was chosen at a k-point that splits degenerate levels, and in PBEsol unless another came close there, so a higher one may be the true one. Only the nearest neighbours are listed, so longer bonds may be left out. HSE06 often makes so wide a gap too narrow, by a few tenths of an eV or, in the widest, by over 2 eV, so levels may lie further from one edge or both than is given, and one just inside the true gap may be missed. The edges' error also passes into the formation energies of charged states, and of those with a shallow or localised carrier.", "The remaining notes are on the crystal's structure and ground state.", "The gap in r²SCAN is typically 20 to 30% too narrow, by our tests."], "caution": "Some of these results are doubtful; see the notes after them.", "structure": {"cell": {"a": 9.781, "b": 5.645, "c": 5.131}, "sites": [["Mg", "8b", 0.1663, 0.168, 0], ["Zn", "4a", 0, 0.3324, 0.4979], ["O", "4a", 0, 0.3329, 0.8865], ["O", "8b", 0.1677, 0.1648, 0.3856]], "relaxed_in": "r²SCAN", "starting_structure": "a calculated one from the Alexandria database"}, "values": {"host_band_gap_eV": 4.3, "stable_charges": null, "transition_levels": [{"charges": "0/-1", "above_valence_band_eV": null, "below_conduction_band_eV": null}, {"charges": "-1/-2", "above_valence_band_eV": 2.8, "below_conduction_band_eV": 1.5, "kind": "hole localised at the defect"}], "formation_energy_with_fermi_level_at_valence_band_top_eV": {"+2": 4.25, "0": null, "-1": 5.83, "-2": 8.63}, "formation_energy_with_fermi_level_in_mid_gap_eV": 3.68, "growth_for_these_energies": {"favours_the_defect": "most", "chemical_potentials_from_elements_at_0_K_eV": {"Zn": -2.17}, "in_equilibrium_with": ["the phases into which the crystal would decompose, in its place", "O₂ gas at 1000 K and 1 bar", "solid ZnO from the Materials Project"]}, "opposite_growth": {"chemical_potentials_from_elements_at_0_K_eV": {"Zn": 0.0}, "in_equilibrium_with": ["the phases into which the crystal would decompose, in its place", "elemental Zn"], "adds_to_formation_energy_eV": 2.17}, "unpaired_electrons": {"-1": 1, "-2": 0}, "capture_of_a_carrier": {"charge_before": -1, "captures": "electron", "zero_phonon_line_eV": 1.5, "relaxation_energy_eV": 0.97, "mean_phonon_energy_meV": 61, "huang_rhys_factor": 15.9, "classical_barrier_to_nonradiative_capture_eV": 0.07, "emission_peak_if_radiative_eV": null, "emission_width_at_300_K_eV": null}}, "ground_state": {"method": "r²SCAN", "program": "our DFT code", "energy_above_hull_meV_per_atom": 72, "magnetic_order": "none"}, "notes_on_the_results": {"notes": ["Aligned by the mean electrostatic potential, HSE06's valence-band top lies 0.87 eV below r²SCAN's, and its conduction-band bottom 0.26 eV above r²SCAN's, whose gap is 3.17 eV with the supercell's settings. Unless it is said below, a deep level stays put while those edges move, so its depth changes by that edge's shift.", "At the level (−1/−2) the hole is localised on a single O (one with 3 Mg neighbours). Its energy is taken from the orbital that it empties, in the distorted cell with that orbital filled, since r²SCAN would spread it out, and moves with the valence-band top from r²SCAN to HSE06.", "At a charge of −2, its 4 nearest O (at first 1.98 Å away) move about 0.25 Å outwards. At a charge of +2, with two unpaired electrons and 85% of the atoms' spin on three O, one O atom nearby moves 1.9 Å, into the empty site, and then has 1 O at 1.41 Å. At a charge of −1 the defect has the localised hole. 86% of its orbital is on one O. The O's 3 bonds to Mg, of 1.88 Å, lengthen by 0.11 Å.", "These energies put the crystal 72 meV per atom above its competing phases of other formulas, so it is taken as level with them, which narrows the chemical potentials' range or fixes them.", "At a charge of −1 the defect can capture an electron from the conduction-band bottom, which frees 1.50 eV. The atoms then move, by 1.7 amu^½ Å in mass-weighted distance, and give 0.97 eV to phonons, so the emission peaks at 0.52 eV. Of that relaxation, 0.34 eV is the correction for the cell's size, mostly for the ions' polarisation beyond it. The motion and its forces are only those within the cell. By the forces that set off that motion, the phonons' mean energy is 61 meV, and so the Huang–Rhys factor is 16. That makes the band 0.57 eV wide at half its height in the cold, and 0.63 eV at 300 K. The two states' parabolas cross 0.07 eV up, which is the classical barrier to capture without light. Any error in HSE06's gap passes into these energies. Stiff modes rule the phonons' mean energy, so the Huang–Rhys factor is a lower bound. By these energies so much of what the capture frees goes to phonons that it would hardly give light, so its peak and width are only for information. In our tests in GaN, this method's emission peaks were 0.15 to 0.9 eV too low.", "These further numbers aren't settled. States at a charge of +1 and 0 aren't counted, since this method can't put a further, loosely held hole on the same footing as the trapped first one. If they are counted, then by r²SCAN's own states, at +2, +1, 0, −1 and −2, without the trapped one, (+2/+1) lies 0.41 eV inside the valence band, (+1/0) lies 0.87 eV above the valence-band top and (0/−1) lies 1.57 eV above the valence-band top.", "With the Fermi level at the valence-band top, Mg on Zn's site and a distant vacancy of Mg together cost 1.2 eV less, so there this vacancy may turn into such a pair. By this method a hole also traps itself in the perfect crystal, by 0.38 eV, so no more than the rest of its depth binds it to the defect. Whether a charge more positive than 0 is stable isn't known, since that turns on an energy that this method can't give.", "These numbers aren't settled, and are only for information. The charges that came out stable are +2, −1 and −2. With the Fermi level at the valence-band top, the formation energy came out at 5.58 eV or less at a charge of 0. A bound isn't a run's energy, but that of the next charge with a weakly bound carrier added. Counted from the valence-band top, the runs put the level (+2/−1) at 0.53 eV.", "O₂ is taken as no richer than at 1000 K and 1 bar, and all else is at 0 K. No growth is in equilibrium with so unstable a crystal. Its own atoms' chemical potentials are on average 0.07 eV higher than those that are used, and one element's may be many times that, which would shift the formation energies, but not the levels.", "The remaining notes are on the crystal's structure and ground state.", "Another structure of this formula, one from the Materials Project in space group P-3m1, lies 38 meV per atom below the crystal."]}, "run_times": {"this_property": ["Our DFT code, r²SCAN single point (12 atoms, 72 k-points): 8 s on 4 vCPUs (AMD EPYC).", "Our DFT code, HSE06 single point (12 atoms, 36 k-points): 18 s on 16 vCPUs (AMD EPYC).", "Our DFT code, r²SCAN single point with band energies (12 atoms, 150 k-points, bands at 4 k-points): 12 s on 4 vCPUs (AMD EPYC).", "Our DFT code, r²SCAN DFPT Γ-point phonons, permittivity and Born charges with their ground state (12 atoms, 72 k-points, further k-points of its own for the field's response): 24 s on 16 vCPUs (AMD EPYC).", "pydefect, finite-size charge corrections, 44 runs: 2 to 5 s each on 4 vCPUs, summing to 1.9 min.", "Its runs, timed or not, include those on the perfect crystal, and any on an element, but not those behind its hull of competing phases."]}}